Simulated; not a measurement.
{"fragment": "BN", "formula": "BN", "face": "Rh(111)", "about": "Part of a survey of atoms and small clusters of C, B, Si and P, some with N or O, which a precursor or co-reactant might leave in the thermal atomic layer deposition of Rh on itself. The slab was cut from the crystal at rev-vdW-DF2's lattice (a = 3.811 Å), and is 6.6 Å thick, with its lowest 50% of atoms held. In rev-vdW-DF2's tests of this slab with Cl, CO and an adatom, a finer k-mesh than the energies' moved an energy of adsorption by up to 0.01 eV (0.6%), a wider cell (where the site was the same) by 0.04 eV (2.1%), and more held layers by 0.06 eV (3.0%), where the percentages are of those energies' mean size. The clean slab has no moment in rev-vdW-DF2, but r²SCAN+rVV10 has a magnetic state that is 3 meV an atom lower, which isn't used.", "method": "Plane-wave PAW DFT. rev-vdW-DF2 made the structures and vibrations, from starts that learned potentials proposed, and r²SCAN+rVV10, optB88-vdW and RPBE are single points on those structures. optB88-vdW is close kin to rev-vdW-DF2, so their agreement shows little, and RPBE has no dispersion, so it binds large fragments too weakly. A star marks what is adsorbed. Each fragment is alone in its cell on a clean face, where a film that grows is crowded and rough. Energies are electronic, with no zero-point energy unless they say so. The slab is Rh64, with its lowest 32 atoms held, in a cell of 1.01 nm² by 20 Å, with a dipole correction. Its k-mesh is 2×2 shifted for structures and 3×3 shifted for energies, which are extrapolated from a Gaussian smearing of 0.2 eV. Each energy had a search for lower electronic states. rev-vdW-DF2's also tested for a magnet, and the other methods have spin only where it found one. Free molecules and solids were relaxed in rev-vdW-DF2 too, in cells and meshes of their own, and each method has one cutoff for them and the slab. Atoms count as bonded within 1.22 times the sum of their covalent radii plus 0.1 Å, and hollows of different stacking aren't told apart. Wavenumbers are with the slab held still, so by the reduced mass the stretch of a bond to one of its atoms is too low, by up to about half where that atom is much the lighter.", "search": "The learned potential PET-MAD relaxed 40 starts, which were made by docking it at random sites. It then tried 16 changes to the lowest. Another learned potential relaxed 48 more starts. DFT relaxed 2 of the proposed structures.", "known_errors": ["Against 9 binding energies of H, O and small molecules on Ru, Rh and Ir, derived from measurements, the mean absolute error was 0.33 eV (29% of the mean size) in rev-vdW-DF2, 0.49 (43%) in r²SCAN+rVV10, 0.33 (29%) in optB88-vdW and 0.29 (25%) in RPBE. In rev-vdW-DF2, all of them were too strong. RPBE's error is mostly that of NH₃ and two alkanes, which it binds too weakly or not at all. In rev-vdW-DF2, 7 differences between them of over 0.2 eV (0.61 on average) were 25% off, and 100% had the right sign. So rev-vdW-DF2 missed our pass mark (0.2 eV and 25%, with differences under 50% off and 85% right in sign). Trends between faces are barely tested. No measured case had a halogen, a precursor or a large ligand, or was on Mo or a compound.", "No measured case had B, Si, P, a bare cluster or a C–C scission, and the error in an energy of formation grows with each atom.", "A random 75 early fragments were searched again, about three times as hard and from another seed. In rev-vdW-DF2 that found a state over 0.1 eV lower (3% of a mean formation energy) in 6 of them, by at most 0.8 eV. The larger ones among them had had about 50 to 65 starts on PET-MAD, where later ones have 112."], "formation_energy_eV": {"reaction": "BH3(g) + NH3(g) → BN* + 3 H2(g)", "rev-vdW-DF2": -0.71, "r²SCAN+rVV10": -0.74, "optB88-vdW": -0.58, "RPBE": -0.01, "range": "0.73 eV, 143% of their mean size (0.16 eV without RPBE)", "signs": "too near zero to tell"}, "in_rev-vdW-DF2": {"bonded": "B to 3 Rh; N to 3 Rh", "bonds_to_the_slab_Å": {"B1–Rh(s)": [2.03, 2.12, 2.12], "N2–Rh(s)": [2.07, 2.11, 2.12]}, "own_bonds_Å": {"B1–N2": 1.41}, "bader_charge_e": -0.43, "bader_charges_e": {"B1": 0.92, "N2": -1.36}, "work_function_eV": {"clean": 5.43, "with_it": 5.5}, "d_band_centre_of_the_bonded_atoms_when_clean_eV": -1.77, "largest_move_of_a_slab_atom_Å": 0.14, "wavenumbers_cm-1": "274 305 369 373 499 1121", "poses_and_their_eV_above_it_on_the_structures_mesh": [["B to 3 Rh; N to 3 Rh", 0.0], ["B to 3 Rh; N to 3 Rh", 0.15]], "structure_Å": "B1 0.00 0.00 1.35; N2 -0.02 -1.41 1.40; Rh(s) -1.47 -0.74 0.02; Rh(s) 1.46 -0.76 0.02; Rh(s) -0.01 1.63 0.14; Rh(s) -0.01 -3.05 0.13"}, "run_times": ["a search for a fragment's poses with the learned potential PET-MAD (66 atoms): 124 s on 16 vCPUs (Intel Xeon).", "relaxations with a learned potential, and not DFT (66 atoms): 4 s on one shared H100.", "rev-vdW-DF2 relaxation of a slab, 3 runs (64 to 66 atoms): 27 to 49 s each on 16 vCPUs (AMD EPYC).", "rev-vdW-DF2 single point on a slab, with a search for lower electronic states, 3 runs (64 to 66 atoms): 15 to 267 s each on 16 vCPUs (AMD EPYC).", "r²SCAN+rVV10 single point on a slab, with a search for lower electronic states, 2 runs (64 to 66 atoms): 103 to 115 s each on 16 vCPUs (AMD EPYC).", "optB88-vdW single point on a slab, with a search for lower electronic states, 2 runs (64 to 66 atoms): 34 to 41 s each on 16 vCPUs (AMD EPYC).", "RPBE single point on a slab, with a search for lower electronic states, 2 runs (64 to 66 atoms): 28 to 52 s each on 16 vCPUs (AMD EPYC, Intel Xeon).", "rev-vdW-DF2 force constants of an adsorbate by finite differences in the DFT code (66 atoms): 143 s on 16 vCPUs (AMD EPYC)."]}